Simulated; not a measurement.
{"formula": "SnGe3S4", "space_group": "Pm", "property": "dielectric response", "method": {"name": "r²SCAN perturbation theory for the field, and r²SCAN+rVV10 finite displacements for the vibrations, at 0 K", "program": "dft", "known_error": "In our tests against measurements, in r²SCAN, electronic permittivities of main-group and closed-shell compounds were typically 4% too high (65 crystals), and static ones from 20 to 40 were 16% off (20, mostly measured at room temperature)."}, "notes": ["In our tests on crystals that have gaps under 1.5 eV and no Pb or Bi, the electronic permittivity was up to 40% off.", "The indices and the reflectance, at normal incidence, hold well below the gap and above the vibrations, and the polarisability is by Clausius and Mossotti's relation. A single permittivity is a mean over directions, and the single index and the reflectance follow from the mean electronic permittivity. The principal indices are listed lowest first, and the birefringence is their spread.", "Tensors have x along a and y in the plane of a and b, and a Born tensor is that of the atom at its site's listed position, with a row for each direction of the field. An element's sites are numbered in the structure's order.", "The listed frequencies are harmonic, at Γ and transverse, with each degenerate set given once. Stability away from Γ wasn't calculated.", "The static permittivity is for a cell that keeps its shape, so it leaves out any part from a piezoelectric strain.", "The values leave out spin–orbit coupling.", "The remaining notes are on the crystal's structure and ground state.", "The gap in r²SCAN+rVV10 is typically 20 to 30% too narrow, by our tests."], "caution": "Some of these results are doubtful; see the notes after them.", "values": {"static_permittivity": 21.3, "electronic_permittivity": 11.3, "ionic_permittivity": 10.0, "refractive_index": 3.36, "principal_refractive_indices": [3.252, 3.396, 3.429], "birefringence": 0.177, "reflectance_below_the_gap": 0.293, "electronic_polarisability_Å3_per_formula_unit": 32.4, "static_permittivity_tensor": [[18.9, 0, 1.4], [0, 24.0, 0], [1.4, 0, 21.0]], "electronic_permittivity_tensor": [[10.6, 0, 0.2], [0, 11.8, 0], [0.2, 0, 11.5]], "born_charges_e": [{"site": "Sn", "mean": 3.43, "tensor": [[3.69, 0, -0.53], [0, 3.41, 0], [0.32, 0, 3.2]]}, {"site": "Ge1", "mean": 2.93, "tensor": [[2.42, 0, 0.98], [0, 3.11, 0], [0.02, 0, 3.27]]}, {"site": "Ge2", "mean": 2.71, "tensor": [[2.23, 0, 0.86], [0, 3.08, 0], [-0.1, 0, 2.81]]}, {"site": "Ge3", "mean": 2.71, "tensor": [[2.25, 0, -0.7], [0, 3.11, 0], [0.18, 0, 2.76]]}, {"site": "S1", "mean": -2.89, "tensor": [[-2.42, 0, -0.91], [0, -3.26, 0], [-0.85, 0, -2.98]]}, {"site": "S2", "mean": -3.02, "tensor": [[-2.54, 0, 0.64], [0, -3.39, 0], [0.56, 0, -3.14]]}, {"site": "S3", "mean": -3.12, "tensor": [[-3.3, 0, -1.17], [0, -3.06, 0], [-0.98, 0, -2.99]]}, {"site": "S4", "mean": -2.76, "tensor": [[-2.33, 0, 0.84], [0, -3.0, 0], [0.85, 0, -2.94]]}], "infrared_active_frequencies_cm-1": [45, 51, 63, 78, 94, 98, 103, 115, 126, 201, 213, 213, 227, 230, 238, 244, 254, 277, 281, 286, 328], "permittivity_that_each_adds": [0.13, 0.01, 0.03, 0.09, 0.01, 0.27, 0.34, 0.55, 0.15, 3.33, 0.63, 1.11, 0.57, 0.0, 0.0, 0.91, 1.03, 0.3, 0.32, 0.19, 0.03], "other_optical_frequencies_cm-1": [], "highest_polar_longitudinal_frequency_cm-1": 334}, "structure": {"cell": {"a": 4.435, "b": 3.693, "c": 10.702, "beta": 90.09}, "sites": [["Sn", "1a", 0, 0, 0], ["Ge", "1a", 0.2444, 0, 0.5053], ["Ge", "1b", 0.5161, 0.5, 0.2643], ["Ge", "1b", 0.7485, 0.5, 0.7528], ["S", "1a", 0.3933, 0, 0.7275], ["S", "1a", 0.8722, 0, 0.2419], ["S", "1b", 0.4016, 0.5, 0.0423], ["S", "1b", 0.8897, 0.5, 0.5353]], "relaxed_in": "r²SCAN+rVV10", "starting_structure": "a calculated one from the Open Quantum Materials Database"}, "ground_state": {"method": "r²SCAN+rVV10", "program": "dft", "energy_above_hull_meV_per_atom": 27, "magnetic_order": "none"}, "notes_on_the_results": {"notes": ["Light that passes straight through the layers has indices of 3.262 and 3.429, which differ by 0.168. The least direct gap is only 1.39 eV in r²SCAN+rVV10, whose gaps are usually too narrow, so the electronic permittivity and the figures that grow with it may be too large. In our tests r²SCAN's ε∞ was 7% above measurement in GaAs, but 29% in Cu₂O, whose band edge has d states.", "For a field straight across the layers the static permittivity is 21.0. Of the 10.0 that the ions add to the mean permittivity, 3.33 comes from the vibration at 201 cm⁻¹ (kinetic energy 73% S and 22% Ge), 1.11 from that at 213 cm⁻¹ (77% S and 16% Sn) and 1.03 from that at 254 cm⁻¹ (89% S). The lowest vibration that adds 0.1 or more is at 45 cm⁻¹ (50% Ge, 27% Sn and 23% S), and adds 0.13. The polar vibrations' mean frequency, weighted by what each adds and taken over inverse squares, is 163 cm⁻¹.", "The lowest optical vibration's kinetic energy is 50% Ge, 27% Sn and 23% S, and the highest one's 75% S and 23% Ge."]}, "run_times": {"this_property": ["r²SCAN+rVV10 finite-difference Γ-point phonons with their ground state (8 atoms, 120 k-points): 3.9 min on 16 vCPUs (Intel Xeon).", "r²SCAN DFPT permittivity and Born charges with their ground state (8 atoms, 120 k-points, 490-point k-mesh for the density and further k-points of its own for the field's response): 66 s on 16 vCPUs (AMD EPYC).", "Together these used 80 vCPU-minutes."]}}